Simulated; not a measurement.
{"formula": "C6H4AgN5", "space_group": "P-1", "property": "Bader charges", "method": {"name": "r²SCAN+rVV10, with Bader's analysis of the density", "program": "our DFT code", "known_error": "In our tests on over 100 crystals, our DFT code's and VASP's mean charges of an element differed by 0.01 e in the median, and by about 0.3 e at most, in perchlorates, where our DFT code's match a calculation with all the electrons."}, "notes": ["Sites are numbered by element in the order of the structure's list, and are given only where an element's atoms differ by 0.05 e or more.", "A Bader charge is not an oxidation state: in a salt it's usually smaller, and in an alloy it also counts how the atoms share the space.", "Our own script averages the atoms' charges, and gives any maximum of the density on a bond between two like atoms of a non-metal or metalloid to those atoms.", "The remaining notes are on the crystal's structure and ground state.", "The gap in r²SCAN+rVV10 is typically 20 to 30% too narrow, by our tests."], "structure": {"cell": {"a": 6.23, "b": 7.463, "c": 7.937, "alpha": 77.89, "beta": 77.11, "gamma": 67.68}, "sites": [["Ag", "2i", 0.2204, 0.1534, 0.4001], ["C", "2i", 0.008, 0.2815, 0.9505], ["C", "2i", 0.1168, 0.5667, 0.1659], ["C", "2i", 0.12, 0.8022, 0.8978], ["C", "2i", 0.2237, 0.4579, 0.6633], ["C", "2i", 0.2516, 0.2236, 0.9207], ["C", "2i", 0.3616, 0.3111, 0.7734], ["N", "2i", 0.0123, 0.478, 0.3046], ["N", "2i", 0.0296, 0.9153, 0.7568], ["N", "2i", 0.2118, 0.9505, 0.6499], ["N", "2i", 0.3501, 0.7689, 0.8798], ["N", "2i", 0.4024, 0.8628, 0.724], ["H", "2i", 0.3074, 0.5098, 0.1412], ["H", "2i", 0.301, 0.5317, 0.547], ["H", "2i", 0.3521, 0.1131, 1.013], ["H", "2i", 0.4483, 0.7342, 0.2543]], "relaxed_in": "r²SCAN+rVV10", "starting_structure": "a measured one from the Crystallography Open Database"}, "values": {"mean_charges_e": {"Ag": 0.65, "C": 0.35, "N": -0.62, "H": 0.09}, "charges_of_unlike_sites_e": {"C1": 0.01, "C2": 0.56, "C3": 1.02, "C4": 0.53, "C5": -0.01, "C6": -0.01, "N1": -1.3, "N2": -0.72, "N3": -0.19, "N4": -0.7, "N5": -0.18, "H1": 0.12, "H2": 0.06, "H3": 0.08, "H4": 0.08}, "mean_basin_volumes_Å3": {"Ag": 22.0, "C": 9.2, "N": 12.5, "H": 6.3}}, "ground_state": {"method": "r²SCAN+rVV10", "program": "our DFT code", "energy_above_hull_meV_per_atom": 303, "magnetic_order": "none"}, "notes_on_the_results": {"notes": ["The remaining notes are on the crystal's structure and ground state.", "Its volume ends 7% smaller than in the measured structure from which it began. The calculation leaves out thermal and zero-point expansion."]}, "run_times": {"this_property": ["Our DFT code, r²SCAN+rVV10 single point with Bader charges (32 atoms, 120 k-points): 20 s on 16 vCPUs (AMD EPYC)."]}}